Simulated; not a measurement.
{"formula": "La2AuGa", "space_group": "P2_1/m", "property": "Bader charges", "method": {"name": "r²SCAN, with Bader's analysis of the density", "program": "our DFT code", "known_error": "In our tests on over 100 crystals, our DFT code's and VASP's mean charges of an element differed by 0.01 e in the median, and by about 0.3 e at most, in perchlorates, where our DFT code's match a calculation with all the electrons."}, "notes": ["A Bader charge is not an oxidation state: in a salt it's usually smaller, and in an alloy it also counts how the atoms share the space.", "Our own script averages the atoms' charges, and gives any maximum of the density on a bond between two like atoms of a non-metal or metalloid to those atoms.", "Electrons between the atoms, as in an electride, count as an atom's unless the density has a maximum there.", "The values leave out spin–orbit coupling."], "values": {"mean_charges_e": {"La": 1.4, "Au": -1.58, "Ga": -1.22}, "mean_basin_volumes_Å3": {"La": 25.3, "Au": 32.2, "Ga": 29.8}}, "structure": {"cell": {"a": 6.12, "b": 4.605, "c": 8.599, "beta": 111.69}, "sites": [["La", "2e", 0.1961, 0.25, 0.4214], ["La", "2e", 0.7131, 0.25, 0.9364], ["Au", "2e", 0.1473, 0.25, 0.7899], ["Ga", "2e", 0.6232, 0.25, 0.2912]], "relaxed_in": "r²SCAN", "starting_structure": "a calculated one from the Alexandria database"}, "ground_state": {"method": "r²SCAN", "program": "our DFT code", "energy_above_hull_meV_per_atom": 59, "magnetic_order": "none"}, "run_times": {"this_property": ["Our DFT code, r²SCAN single point with Bader charges (8 atoms, 384 k-points): 9 s on 16 vCPUs (AMD EPYC)."]}}